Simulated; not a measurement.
{"formula": "Ni12B5As", "space_group": "Immm", "property": "orbital make-up of the electronic states", "method": {"name": "r²SCAN, with Löwdin's projections of the states", "program": "our DFT code", "known_error": "In our tests on 61 crystals, our DFT code and VASP agreed within 0.05 eV on a centre and 1 point on a share nine times in ten, but another choice of orbitals often changes a share by 10 to 60% of itself, and typically moves a centre by 0.1 eV, or by 0.3 for an early metal's d and 0.7 for a metal's p."}, "notes": ["Our DFT code projects the states on free atoms' orbitals, made orthogonal by Löwdin's method, and our own script averages over energy, so counts and shares are approximate.", "A shell's centre is the mean energy of the middle 80% of its filled states, over all its element's atoms, and its marks are the means around their 10% and 90% points. Its count includes its share of the bonds, so a formally empty shell has one too.", "Energies are from the Fermi level, and states are counted down to −12 eV, or −17 for B 2p, As 4s and As 4p. A shell may have gaps between its marks, so its centre is a mean and needn't be a level. Weight in a distant band can pull a mark far out, and the centre too.", "Densities of states are of both spins, and are converged to about 5%, except beside narrow peaks and in dips. Those at the Fermi level are averaged over about 0.1 eV, so beside a steep edge they take in its tail.", "The rest of the states lies in shells that aren't named, such as most elements' outer s, or in no orbital, as between the atoms. Most metals' empty p shells aren't projected on, so their neighbours' counts and shares take in part of that weight."], "structure": {"cell": {"a": 6.63, "b": 6.677, "c": 7.489}, "sites": [["Ni", "8l", 0, 0.1849, 0.2289], ["Ni", "8m", 0.3151, 0, 0.326], ["Ni", "8n", 0.2828, 0.1812, 0], ["B", "2a", 0, 0, 0], ["B", "4g", 0, 0.3426, 0], ["B", "4j", 0.5, 0, 0.1192], ["As", "2c", 0.5, 0.5, 0]], "relaxed_in": "r²SCAN", "starting_structure": "a calculated one from the Alexandria database"}, "values": {"filled_shells": {"Ni 3d": {"electrons_per_atom": 8.8, "centre_eV": -2.33, "lower_mark_eV": -4.7, "upper_mark_eV": -0.7}, "B 2p": {"electrons_per_atom": 2.7, "centre_eV": -5.41, "lower_mark_eV": -9.0, "upper_mark_eV": -2.3}, "As 4s": {"electrons_per_atom": 1.6, "centre_eV": -13.28, "lower_mark_eV": -14.1, "upper_mark_eV": -7.7}, "As 4p": {"electrons_per_atom": 3.8, "centre_eV": -5.95, "lower_mark_eV": -7.8, "upper_mark_eV": -2.5}}, "states_at_the_fermi_level_per_eV_per_atom": 0.52, "mean_states_per_eV_per_atom_in_ranges_from_the_fermi_level": {"−1.5 to 0 eV": 1.24, "−0.3 to 0 eV": 0.56, "0 to 0.3 eV": 0.44, "0 to 1.5 eV": 0.38}, "shares_at_the_fermi_level_percent": {"Ni 3d": 75, "B 2p": 13, "As 4p": 5, "the rest": 8}, "states_at_the_fermi_level_per_eV_per_atom_of_its_element": {"Ni 3d": 0.58, "B 2p": 0.23, "As 4s": 0.04, "As 4p": 0.44}}, "ground_state": {"method": "r²SCAN", "program": "our DFT code", "energy_above_hull_meV_per_atom": 53, "magnetic_order": "none"}, "notes_on_the_results": {"notes": ["Within 1.5 eV of the Fermi level the density of states, per eV and atom and averaged over about 0.1 eV, is highest (1.70) at −1.10 eV. Within 1.5 eV of the Fermi level it is lowest (0.27) at the upper end of that range."]}, "run_times": {"this_property": ["Our DFT code, r²SCAN single point with density of states (18 atoms, 8×8×8 k-mesh, 14×14×14 k-mesh for the density of states): 55 s on 16 vCPUs (AMD EPYC)."]}}